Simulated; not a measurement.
{"material": "amorphous SiO₂/largely crystalline HfO₂ with an oxide layer of 75% Sn and 25% Ce", "family": "dipole layers between amorphous silica and largely crystalline hafnia", "design": {"dopant": "Sn", "codopant": "Ce", "share": 25}, "added_cations_1e14_per_cm2": {"Ce": 1.81, "Sn": 5.44}, "method": "Learned potentials made this structure. NEP89 quenched the two films, and PET-MAD relaxed them, and then, with every mass set to 25 u, melted the middle of the stack at 5000 K, held it at 3200 K for 4.5 ps, cooled it to 1400 K in 9 ps and then to 100 K, and relaxed it. r²SCAN at 500 eV (PAW, Γ point, dipole correction) then relaxed it for up to 12 steps, towards 0.12 eV/Å. Atoms tagged 0 stayed where the potentials put them, and those tagged 2 moved as one body. The undoped stacks' and crystalline oxides' values were calculated beforehand in the DFT code, with the same PAW files. A threshold shift is the vacuum step of a blank, which is the same stack with a layer of HfO₂, less this stack's.", "check_against_measurements": "This method missed its check: for six elements, differences between mean shifts were 0.32 V off, where 0.25 was allowed and predicting no change gives 0.44. That supports a large change's direction, and not its size. The other quantities are unchecked. No measured shift was compared for Ce. No measured shift was compared for Sn.", "limits": "There is no silicon channel, gate metal or fixed charge, and the layer was put at the interface by hand. The potentials have no explicit long-range electrostatics. PET-MAD's energies favour large dipoles more than r²SCAN's do, so it probably exaggerates differences between layers. The slab's free faces can set its gap. The melt's height is fixed by an assumed volume for each oxide, which the added thickness mostly repeats.", "note": "This is one small glass. Its step scatters from glass to glass by 0.6 to 1.2 V, depending on the layer, so only the mean of many is a prediction. A state's shares are as the DFT code divides it among the atoms, and another division would give other shares.", "zero_of_the_shifts": "The blank only adds HfO₂ to HfO₂, which should shift nothing, yet its vacuum step lies 0.26 ± 0.05 V from that of the stack with no layer, for an unknown cause. So the zero of these shifts is unsure by about that much, and those from the blank were mostly more negative than the measured ones. This layer's mean shift is negative from the blank and positive from the stack with no layer, so the calculation doesn't show which way it moves a threshold.", "threshold_shift_of_all_cells_V": {"mean": -0.17, "standard_error": 0.061, "cells": 120, "mean_from_the_stack_with_no_layer": 0.108}, "r2SCAN": {"vacuum_step_hafnia_less_silica_eV": -1.526, "slab_gap_eV": 1.79, "highest_filled_state_shares": {"Si": 0.01, "O": 0.96, "Hf": 0.0, "Sn": 0.02, "Ce": 0.0}, "lowest_empty_state_shares": {"Si": 0.0, "O": 0.04, "Hf": 0.0, "Sn": 0.0, "Ce": 0.95}, "threshold_shift_V": -0.306, "largest_force_left_eV_per_angstrom": 0.407, "dopants": {"Ce": {"effective_coordination_number": 7.6, "oxygen_bond_angstrom": 2.35, "share_of_its_oxygens_on_Si": 0.0, "share_of_its_oxygens_on_Hf": 0.94}, "Sn": {"effective_coordination_number": 5.02, "oxygen_bond_angstrom": 2.023, "share_of_its_oxygens_on_Si": 0.38, "share_of_its_oxygens_on_Hf": 0.62}}, "Si_O_Si_bridges": 43, "oxygens_on_one_Si": 10, "O_O_bonds": 0}, "structure_from_the_learned_potentials": {"cell_angstrom": [10.5, 10.5, 30.0], "elements": "Si O O O O Si O Si O O O O O O O O Si O O O O Si Si O Si Si Si Si O O O O O O O O O Si O O O Si Si O O O Si O Si Si Si Si O O Si O O O O O O O Si Si O O Si Si O Si O O Hf O O O Hf O O Hf O Hf Hf Hf O O O Hf Hf Hf O O O O O O O O O O O Hf O Hf Hf O O O Hf Hf O Hf O Hf O O O O O Hf Hf O O O O O Hf O O O O Hf Hf O Hf O O O O O O O Hf Hf Sn O O O O O Ce Sn O O O Sn Sn Ce Sn O O O O Sn O O O O", "tags": "111110011001101000000000011101110111111111001001100110110110101100000001212111111121211212121212122122221121111111212222212221112212211122221222111111111111111111111111", "positions_angstrom": [[1.692, 9.458, 11.628], [7.812, 5.454, 11.763], [3.763, 4.538, 18.693], [2.835, 10.057, 12.654], [4.123, 10.351, 10.71], [8.188, 0.898, 7.078], [1.486, 5.811, 5.429], [4.444, 4.481, 12.367], [4.881, 8.37, 12.68], [5.612, 6.841, 7.425], [10.018, 4.666, 8.688], [5.689, 3.945, 11.446], [9.526, 5.006, 13.695], [2.063, 1.444, 8.049], [8.889, 9.108, 10.535], [3.98, 1.221, 6.1], [5.26, 0.381, 6.671], [0.76, 6.857, 7.744], [5.217, 0.581, 8.271], [10.128, 4.132, 6.182], [8.543, 2.496, 7.404], [6.962, 6.324, 8.224], [1.515, 7.2, 6.338], [6.756, 0.891, 6.266], [4.861, 9.972, 9.38], [4.439, 9.897, 12.257], [9.242, 2.329, 10.831], [7.348, 0.572, 12.843], [9.312, 0.175, 6.104], [3.648, 5.682, 11.577], [10.206, 3.218, 11.805], [1.997, 7.839, 11.48], [3.102, 7.544, 6.552], [0.239, 9.646, 12.332], [3.502, 3.264, 12.814], [3.036, 9.035, 15.124], [6.296, 9.411, 9.965], [0.271, 4.166, 13.009], [1.584, 10.285, 10.213], [10.247, 1.592, 9.706], [6.529, 5.453, 9.516], [1.604, 9.564, 15.751], [1.259, 4.335, 6.142], [4.125, 8.691, 8.686], [1.587, 5.745, 9.977], [7.865, 5.227, 7.358], [2.407, 1.551, 6.418], [9.484, 7.376, 12.416], [8.598, 6.15, 12.985], [0.943, 5.465, 8.565], [9.067, 4.085, 7.437], [7.773, 9.157, 9.379], [5.754, 0.296, 12.553], [0.387, 9.993, 7.968], [9.295, 8.952, 12.097], [8.54, 6.3, 16.848], [1.448, 0.438, 5.723], [8.074, 3.334, 10.212], [1.246, 5.362, 12.493], [7.754, 7.709, 8.657], [8.296, 1.31, 11.712], [8.077, 10.421, 8.423], [7.037, 4.499, 10.721], [2.115, 6.213, 11.418], [0.643, 8.482, 5.785], [5.111, 9.277, 6.346], [0.287, 9.986, 6.345], [4.492, 8.036, 7.23], [2.027, 2.975, 5.685], [0.948, 0.635, 8.969], [1.867, 4.512, 7.645], [3.21, 3.812, 16.089], [8.522, 9.798, 23.033], [3.749, 8.315, 18.834], [4.641, 9.791, 24.519], [0.735, 0.827, 18.632], [9.978, 1.069, 20.412], [1.008, 0.603, 15.696], [8.794, 2.771, 21.009], [2.391, 6.359, 18.912], [6.326, 7.888, 18.676], [5.033, 8.096, 20.402], [0.687, 1.037, 24.13], [2.182, 9.806, 19.324], [7.407, 1.049, 22.75], [0.738, 9.928, 20.75], [0.638, 6.204, 17.315], [5.938, 1.044, 24.143], [7.574, 6.307, 19.03], [3.279, 6.282, 23.039], [2.04, 9.28, 17.334], [1.832, 9.784, 24.557], [3.528, 9.732, 20.937], [4.641, 6.286, 24.52], [5.776, 3.019, 16.593], [1.833, 6.282, 24.557], [3.626, 2.864, 20.872], [7.086, 6.298, 24.571], [1.836, 2.783, 24.556], [0.765, 2.652, 20.544], [4.691, 4.542, 22.555], [0.689, 8.035, 24.134], [4.687, 1.039, 22.558], [0.688, 4.535, 24.133], [9.882, 1.268, 16.976], [0.451, 8.463, 15.361], [4.644, 2.794, 24.512], [1.168, 4.904, 19.552], [4.68, 4.919, 16.789], [10.01, 8.25, 20.518], [8.764, 1.442, 18.807], [4.926, 1.142, 20.345], [0.61, 3.095, 17.339], [9.99, 4.329, 20.523], [9.934, 1.049, 22.546], [5.572, 9.789, 16.59], [9.938, 8.043, 22.55], [4.691, 8.034, 22.561], [9.891, 9.798, 24.504], [5.938, 4.544, 24.145], [8.524, 6.298, 23.038], [6.175, 6.225, 20.576], [7.409, 8.046, 22.753], [7.087, 2.796, 24.565], [7.084, 9.796, 24.562], [6.016, 9.857, 20.407], [4.945, 4.55, 20.413], [6.129, 2.996, 20.125], [2.16, 1.034, 22.742], [9.892, 6.293, 24.512], [7.599, 1.017, 16.777], [8.522, 2.799, 23.034], [3.277, 9.785, 23.04], [8.719, 3.114, 16.588], [7.176, 2.818, 18.126], [3.397, 0.969, 18.999], [9.936, 4.546, 22.549], [2.165, 8.033, 22.749], [7.409, 4.551, 22.754], [2.161, 4.534, 22.744], [8.958, 7.896, 18.821], [9.895, 2.794, 24.506], [5.94, 8.042, 24.148], [3.277, 2.786, 23.035], [5.876, 1.168, 15.678], [9.004, 6.286, 20.829], [5.021, 5.199, 13.727], [6.017, 1.15, 18.62], [0.946, 3.252, 14.169], [1.186, 7.845, 19.491], [7.309, 9.914, 18.413], [4.076, 8.401, 16.73], [5.288, 6.939, 15.829], [7.548, 6.798, 14.012], [8.781, 4.471, 18.874], [2.786, 2.643, 14.569], [9.835, 4.682, 17.053], [2.145, 2.803, 18.866], [9.911, 7.815, 16.911], [6.286, 4.911, 18.183], [8.118, 9.624, 13.003], [3.522, 6.339, 20.728], [8.727, 9.822, 20.811], [5.632, 7.063, 13.906], [4.045, 1.185, 14.883], [9.34, 9.747, 17.153], [7.24, 1.407, 14.206], [3.343, 6.486, 17.149]]}, "structure_after_r2SCAN": {"cell_angstrom": [10.5, 10.5, 30.0], "elements": "Si O O O O Si O Si O O O O O O O O Si O O O O Si Si O Si Si Si Si O O O O O O O O O Si O O O Si Si O O O Si O Si Si Si Si O O Si O O O O O O O Si Si O O Si Si O Si O O Hf O O O Hf O O Hf O Hf Hf Hf O O O Hf Hf Hf O O O O O O O O O O O Hf O Hf Hf O O O Hf Hf O Hf O Hf O O O O O Hf Hf O O O O O Hf O O O O Hf Hf O Hf O O O O O O O Hf Hf Sn O O O O O Ce Sn O O O Sn Sn Ce Sn O O O O Sn O O O O", "tags": "111110011001101000000000011101110111111111001001100110110110101100000001212111111121211212121212122122221121111111212222212221112212211122221222111111111111111111111111", "positions_angstrom": [[1.691, 9.572, 11.642], [8.154, 5.725, 11.441], [4.081, 5.398, 18.494], [2.854, 10.203, 12.649], [4.161, 10.543, 10.665], [8.188, 0.898, 7.078], [1.486, 5.811, 5.429], [4.493, 4.82, 12.547], [4.878, 8.567, 12.504], [5.612, 6.841, 7.425], [10.018, 4.666, 8.688], [5.888, 4.371, 11.781], [9.569, 5.116, 13.58], [2.063, 1.444, 8.049], [8.868, 9.098, 10.549], [3.98, 1.221, 6.1], [5.26, 0.381, 6.671], [0.76, 6.857, 7.744], [5.217, 0.581, 8.271], [10.128, 4.132, 6.182], [8.543, 2.496, 7.404], [6.962, 6.324, 8.224], [1.515, 7.2, 6.338], [6.756, 0.891, 6.266], [4.861, 9.972, 9.38], [4.447, 10.118, 12.207], [9.285, 2.391, 10.788], [7.387, 0.734, 12.745], [9.312, 0.175, 6.104], [3.708, 5.897, 11.59], [10.254, 3.229, 11.81], [1.97, 7.956, 11.492], [3.102, 7.544, 6.552], [0.225, 9.873, 12.268], [3.574, 3.605, 13.006], [3.562, 9.796, 15.455], [6.286, 9.402, 9.976], [0.319, 4.26, 12.959], [1.636, 10.324, 10.192], [10.278, 1.647, 9.664], [6.489, 5.461, 9.508], [2.04, 10.273, 15.727], [1.259, 4.335, 6.142], [4.125, 8.691, 8.686], [1.651, 5.821, 9.938], [7.865, 5.227, 7.358], [2.407, 1.551, 6.418], [9.61, 7.589, 12.554], [8.731, 6.274, 12.835], [0.943, 5.465, 8.565], [9.067, 4.085, 7.437], [7.766, 9.158, 9.381], [5.761, 0.494, 12.592], [0.387, 9.993, 7.968], [9.313, 9.111, 12.105], [8.951, 7.314, 16.571], [1.448, 0.438, 5.723], [8.074, 3.418, 10.278], [1.278, 5.449, 12.408], [7.754, 7.709, 8.657], [8.339, 1.269, 11.52], [8.077, 10.421, 8.423], [7.135, 4.675, 10.761], [2.152, 6.335, 11.378], [0.643, 8.482, 5.785], [5.111, 9.277, 6.346], [0.287, 9.986, 6.345], [4.492, 8.036, 7.23], [2.027, 2.975, 5.685], [0.948, 0.635, 8.969], [1.867, 4.512, 7.645], [3.373, 4.305, 16.213], [8.873, 10.756, 22.789], [3.989, 9.298, 18.559], [4.992, 10.749, 24.275], [1.043, 1.769, 18.401], [10.32, 2.033, 20.177], [1.704, 1.406, 15.648], [9.132, 3.737, 20.752], [2.686, 7.279, 18.642], [6.483, 8.735, 18.259], [5.292, 9.017, 20.16], [1.038, 1.995, 23.886], [2.429, 10.717, 19.097], [7.758, 2.007, 22.506], [1.046, 10.876, 20.526], [1.008, 7.144, 17.126], [6.29, 2.002, 23.899], [7.866, 7.235, 18.733], [3.63, 7.24, 22.795], [1.692, 9.857, 17.328], [2.183, 10.742, 24.313], [3.854, 10.654, 20.698], [4.992, 7.244, 24.276], [6.116, 3.875, 16.318], [2.185, 7.24, 24.313], [3.984, 3.781, 20.63], [7.438, 7.256, 24.327], [2.188, 3.741, 24.312], [1.102, 3.604, 20.306], [5.042, 5.5, 22.311], [1.041, 8.993, 23.89], [5.039, 1.997, 22.314], [1.04, 5.493, 23.889], [10.144, 2.256, 16.762], [0.872, 9.368, 15.029], [4.996, 3.752, 24.268], [1.508, 5.805, 19.287], [4.923, 5.588, 16.529], [10.307, 9.17, 20.292], [9.099, 2.407, 18.559], [5.234, 2.044, 20.084], [0.841, 4.013, 17.116], [10.335, 5.284, 20.283], [10.285, 2.007, 22.302], [6.214, 10.566, 16.379], [10.29, 9.001, 22.306], [5.043, 8.992, 22.317], [10.243, 10.756, 24.26], [6.289, 5.502, 23.901], [8.876, 7.256, 22.794], [6.522, 7.191, 20.295], [7.761, 9.004, 22.509], [7.438, 3.754, 24.321], [7.435, 10.754, 24.318], [6.331, 10.722, 20.1], [5.285, 5.466, 20.168], [6.466, 3.903, 19.886], [2.512, 1.992, 22.498], [10.244, 7.25, 24.268], [7.967, 2.038, 16.546], [8.874, 3.757, 22.79], [3.628, 10.743, 22.796], [9.001, 4.118, 16.371], [7.49, 3.764, 17.89], [3.691, 1.84, 18.757], [10.287, 5.504, 22.305], [2.516, 8.991, 22.505], [7.76, 5.509, 22.51], [2.512, 5.492, 22.5], [9.237, 8.88, 18.571], [10.246, 3.752, 24.262], [6.291, 9.0, 23.904], [3.628, 3.744, 22.791], [6.247, 1.953, 15.506], [9.327, 7.239, 20.584], [4.87, 5.683, 13.931], [6.335, 2.065, 18.359], [0.976, 3.489, 14.208], [1.572, 8.663, 19.567], [7.697, 10.845, 18.192], [4.917, 9.059, 16.719], [5.821, 7.577, 15.668], [7.536, 6.691, 13.803], [9.106, 5.469, 18.63], [2.839, 2.985, 14.783], [10.158, 5.665, 16.812], [2.476, 3.725, 18.571], [10.363, 8.833, 16.683], [6.577, 5.794, 17.936], [8.08, 9.746, 12.994], [3.887, 7.273, 20.463], [9.046, 10.796, 20.559], [5.794, 7.436, 13.739], [4.422, 1.829, 14.924], [9.6, 10.722, 16.797], [7.473, 1.785, 13.94], [3.796, 7.308, 16.954]]}, "run_times": ["melt and quench of 2 cells with the learned potential PET-MAD, 64 runs (168 atoms): 2,030 to 7,468 s each on 4 vCPUs (AMD EPYC, Intel Xeon).", "r²SCAN relaxation, 128 runs (168 atoms): 374 to 7,427 s each on 16 vCPUs (AMD EPYC, Intel Xeon).", "HSE06 single point, 3 runs (168 atoms): 549 to 1,929 s each on 16 vCPUs (AMD EPYC, Intel Xeon)."]}